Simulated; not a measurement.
{"formula": "Pt2InGa3", "space_group": "Pmc2_1", "property": "orbital make-up of the electronic states", "method": {"name": "r²SCAN, with Löwdin's projections of the states", "program": "our DFT code", "known_error": "In our tests on 61 crystals, our DFT code and VASP agreed within 0.05 eV on a centre and 1 point on a share nine times in ten, but another choice of orbitals often changes a share by 10 to 60% of itself, and typically moves a centre by 0.1 eV, or by 0.3 for an early metal's d and 0.7 for a metal's p."}, "notes": ["Our DFT code projects the states on free atoms' orbitals, made orthogonal by Löwdin's method, and our own script averages over energy, so counts and shares are approximate.", "A shell's centre is the mean energy of the middle 80% of its filled states, over all its element's atoms, and its marks are the means around their 10% and 90% points. Its count includes its share of the bonds, so a formally empty shell has one too.", "Energies are from the Fermi level, and states are counted down to −12 eV, or −17 for In 5s, In 5p, Ga 4s and Ga 4p. A shell may have gaps between its marks, so its centre is a mean and needn't be a level. Weight in a distant band can pull a mark far out, and the centre too.", "Densities of states are of both spins, and are converged to about 5%, except beside narrow peaks and in dips. Those at the Fermi level are averaged over about 0.1 eV, so beside a steep edge they take in its tail.", "The rest of the states lies in shells that aren't named, such as most elements' outer s, or in no orbital, as between the atoms. Most metals' empty p shells aren't projected on, so their neighbours' counts and shares take in part of that weight.", "These states are calculated without spin–orbit coupling, which would split In 5p and Pt 5d."], "values": {"filled_shells": {"Pt 5d": {"electrons_per_atom": 8.9, "centre_eV": -4.1, "lower_mark_eV": -6.0, "upper_mark_eV": -2.4}, "In 5s": {"electrons_per_atom": 1.1, "centre_eV": -6.02, "lower_mark_eV": -9.7, "upper_mark_eV": -1.3}, "In 5p": {"electrons_per_atom": 1.9, "centre_eV": -4.46, "lower_mark_eV": -9.3, "upper_mark_eV": -0.9}, "Ga 4s": {"electrons_per_atom": 1.1, "centre_eV": -6.74, "lower_mark_eV": -10.3, "upper_mark_eV": -1.4}, "Ga 4p": {"electrons_per_atom": 2.0, "centre_eV": -4.48, "lower_mark_eV": -9.0, "upper_mark_eV": -0.9}}, "states_at_the_fermi_level_per_eV_per_atom": 0.33, "mean_states_per_eV_per_atom_in_ranges_from_the_fermi_level": {"−1.5 to 0 eV": 0.32, "−0.3 to 0 eV": 0.33, "0 to 0.3 eV": 0.34, "0 to 1.5 eV": 0.31}, "shares_at_the_fermi_level_percent": {"Ga 4p": 34, "Pt 5d": 24, "Ga 4s": 17, "In 5p": 11, "In 5s": 5, "the rest": 9}, "states_at_the_fermi_level_per_eV_per_atom_of_its_element": {"Pt 5d": 0.24, "In 5s": 0.1, "In 5p": 0.21, "Ga 4s": 0.11, "Ga 4p": 0.22}}, "structure": {"cell": {"a": 3.76, "b": 8.239, "c": 6.582}, "sites": [["Pt", "2a", 0, 0.0994, 0], ["Pt", "2b", 0.5, 0.39, 0.4797], ["In", "2a", 0, 0.4031, 0.7915], ["Ga", "2a", 0, 0.1913, 0.3804], ["Ga", "2b", 0.5, 0.09, 0.6837], ["Ga", "2b", 0.5, 0.3016, 0.1016]], "relaxed_in": "r²SCAN", "starting_structure": "a calculated one from the Alexandria database"}, "ground_state": {"method": "r²SCAN", "program": "our DFT code", "energy_above_hull_meV_per_atom": 103, "magnetic_order": "none"}, "notes_on_the_results": {"notes": ["Within 1.5 eV of the Fermi level the density of states, per eV and atom and averaged over about 0.1 eV, is highest (0.37) at the lower end of that range. Within 1.5 eV of the Fermi level it is lowest (0.27) at −0.40 eV."]}, "run_times": {"this_property": ["Our DFT code, r²SCAN single point with density of states (12 atoms, 300 k-points, 1,440-point k-mesh for the density of states): 2.1 min on 16 vCPUs (Intel Xeon)."]}}